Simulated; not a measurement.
{"conductor": "Mo (bcc)", "boundary": "Σ3 (55-4)/(-1-18)[1-10] asymmetric tilt boundary", "disorientation_deg": 60.0, "series": ["The resistance of grain boundaries in Mo (bcc): the misorientation of the (111) twin, on other planes through [1-10]", "The resistance of the Σ3 (55-4)/(-1-18)[1-10] asymmetric tilt boundary in cubic conductors"], "method": "Landauer transmission at zero bias between two semi-infinite perfect crystals, from plane-wave PAW DFT in our DFT code, in r²SCAN, PBEsol and LAK (the meta-GGA of Lebeda, Aschebrock and Kümmel), all on one structure. The junction's potential comes from a slab of 128 atoms, with about 15 Å or more of each crystal, k-points that span 38 Å or more, a Gaussian smearing of 0.1 eV and no search for lower electronic states. The program then solved that slab again with Fermi–Dirac occupations at 300 K, on k-points that it chose for an error of 1% in the resistance (210 inequivalent ones in r²SCAN, where the table of runs counts the first run's). Each crystal's potential comes from a bulk run of its own. The plane waves fade out smoothly around 450 eV in r²SCAN, 300 eV in PBEsol and 570 eV in LAK. The conductance per area, G, is averaged over the electrons' energies at 300 K, with the atoms at rest, and is summed over 369 inequivalent k-points in r²SCAN, which the program refined. With G₁ and G₂ the perfect crystals' ballistic conductances, the specific resistance is 1/G − (1/G₁ + 1/G₂)/2, a formula that takes the arriving electrons' directions to be randomised. 1 fΩ m² is 10⁻¹⁵ Ω m².", "structure_found_by": "The clean boundary is flat, ordered and at 0 K. 1,086 trials on interatomic potentials, ranked by the learned potential PET-MAD, proposed its forms. r²SCAN relaxed the best in a periodic bicrystal, whose boundaries are about 13 Å apart, and this is the lowest that ended soundly, or the simplest that ties with it. It was then set between two perfect crystals at r²SCAN's lattice, which were held at the offset of that bicrystal's grains, and r²SCAN relaxed the 20 Å between them again, in a slab with about 7 Å or more of each.", "tests": "On 15 ordered grain boundaries in 11 conductors, 25 Å of each crystal in the slab changed the resistance by at most 0.5%. Relaxing a region about 10 Å thicker around each of those boundaries changed its resistance by at most 2%. As a second code, SIESTA with TBtrans repeated 200 of our smaller ordered boundaries in PBEsol, on the same structures and by the same formula. Of those, 95 had a guest, and 183 were drawn at random. It gave no result on 2 more. Our DFT code's whole resistance differed from SIESTA's by a median 1.3%, and by at most 20%.", "lab_check": "This method missed its lab check. As a share of what measured polycrystals show for each boundary crossed, which is itself uncertain by up to twofold, the median resistance of clean coincidence boundaries was about 90% in Al, 20% in Cu and 20% in Ni. Against less certain measurements it was about 50% in Au and 80% in Mo. Aluminium's coherent twin resisted 9 times as much as in its one measurement, in each of two programs. Earlier studies by this method missed too, as real boundaries in bulk metals resisted more than the calculated ones.", "doubts": ["Some of these results are doubtful; see the notes after them."], "results": {"r²SCAN": {"specific_resistance_fOhm_m2": 0.791, "conductance_per_fOhm_m2": 0.6216, "perfect_crystal's_ballistic_conductance_per_fOhm_m2": {"lower grain": 1.21, "upper grain": 1.24}, "percent_of_channels_reflected": {"lower grain": 48.6, "upper grain": 49.8}, "percent_that_must_reflect_for_want_of_a_channel_at_the_same_wavevector_of_this_cell": {"lower grain": 7.0, "upper grain": 9.0}, "program's_estimate_of_the_k_sum's_error_in_the_conductance_percent": 0.7}, "PBEsol": {"specific_resistance_fOhm_m2": 0.772, "conductance_per_fOhm_m2": 0.6399, "perfect_crystal's_ballistic_conductance_per_fOhm_m2": {"lower grain": 1.25, "upper grain": 1.28}, "percent_of_channels_reflected": {"lower grain": 48.9, "upper grain": 49.9}, "percent_that_must_reflect_for_want_of_a_channel_at_the_same_wavevector_of_this_cell": {"lower grain": 7.0, "upper grain": 8.0}, "program's_estimate_of_the_k_sum's_error_in_the_conductance_percent": 0.7}, "LAK": {"specific_resistance_fOhm_m2": 0.818, "conductance_per_fOhm_m2": 0.5995, "perfect_crystal's_ballistic_conductance_per_fOhm_m2": {"lower grain": 1.16, "upper grain": 1.19}, "percent_of_channels_reflected": {"lower grain": 48.3, "upper grain": 49.7}, "percent_that_must_reflect_for_want_of_a_channel_at_the_same_wavevector_of_this_cell": {"lower grain": 7.0, "upper grain": 9.0}, "program's_estimate_of_the_k_sum's_error_in_the_conductance_percent": 0.7}}, "range_across_methods_as_percent_of_their_mean": 5.8, "resistivity_that_one_such_boundary_across_a_line_every_10_nm_would_add_uOhm_cm": {"r²SCAN": 7.91, "PBEsol": 7.72, "LAK": 8.18}, "copper_calculated_likewise": {"boundary": "Σ5 (210)[001] symmetric tilt boundary", "specific_resistance_fOhm_m2": {"r²SCAN": 0.142, "PBEsol": 0.14, "LAK": 0.146}, "this_boundary's_over_that": {"r²SCAN": 5.6, "PBEsol": 5.5, "LAK": 5.6}}, "the_boundary": {"about": "In r²SCAN, for the clean boundary in the periodic bicrystal. A bond joins atoms within 3.8 Å. An atom is disturbed if its neighbours lie, as a root mean square, over a tenth of the shortest bond from their places in either grain.", "lattice_constants_A": [3.151, 3.151, 3.151], "energy_J_m2": 1.198, "excess_volume_A3_per_A2": 0.13, "repeat's_area_A2": 40.3, "the_boundary's_plane_is": "no mirror or glide plane", "disturbed_atoms_per_nm2": 27.3, "net_bonds_missing_per_nm2": 9.9, "shortest_distances_A": {"bicrystal": {"Mo–Mo": 2.49}, "bulk": {"Mo–Mo": 2.73}}}, "its_electrons": {"method": "r²SCAN", "percent_reflected_at_0.15_eV_below_the_Fermi_level_at_it_and_0.15_eV_above": [48, 49, 50], "least_and_most_Bader_charge_e": {"between_the_crystals": {"Mo": [-0.14, 0.06]}, "in_the_lower_crystal": {"Mo": 0.01}}}, "structure": {"repeat_in_the_plane_A": [[4.4559, 0.0, 0.0], [-2.2279, 9.0499, 0.0]], "lower_crystal": {"fills_the_heights_below_A": 3.798, "vectors_A": [[-4.4559, 0.0, 0.0], [2.2279, -9.0499, 0.0], [2.2279, -3.8394, 0.3878]], "atoms_A": [["Mo", 2.228, 0.0, 7.095]]}, "atoms_between_A": [["Mo", 0.0, 3.567, 3.998], ["Mo", 0.0, 8.773, 4.385], ["Mo", 2.228, 4.936, 4.774], ["Mo", 0.0, 1.095, 5.154], ["Mo", 0.0, 6.306, 5.54], ["Mo", 2.228, 2.466, 5.933], ["Mo", 2.228, 7.676, 6.321], ["Mo", 0.0, 3.834, 6.708], ["Mo", 2.228, -0.002, 7.096], ["Mo", 2.228, 5.204, 7.479], ["Mo", 0.0, 1.375, 7.875], ["Mo", 0.0, 6.582, 8.255], ["Mo", 2.228, 2.728, 8.65], ["Mo", 2.228, 7.953, 9.02], ["Mo", 0.0, 4.113, 9.425], ["Mo", 2.228, 0.269, 9.822], ["Mo", 2.228, 5.479, 10.155], ["Mo", 0.0, 1.639, 10.587], ["Mo", 0.0, 6.868, 10.973], ["Mo", 2.228, 2.995, 11.367], ["Mo", 2.228, 8.279, 11.734], ["Mo", 0.0, 4.352, 12.133], ["Mo", 2.228, 0.525, 12.543], ["Mo", 2.228, 5.979, 12.76], ["Mo", 0.0, 1.826, 13.365], ["Mo", 2.228, 3.798, 13.944], ["Mo", 0.0, 6.146, 14.229], ["Mo", 2.228, 8.388, 14.537], ["Mo", 2.228, 1.475, 15.082], ["Mo", 0.0, 3.694, 15.402], ["Mo", 2.228, 5.886, 15.747], ["Mo", 0.0, 8.078, 16.07], ["Mo", 0.0, 1.202, 16.532], ["Mo", 2.228, 3.408, 16.961], ["Mo", 0.0, 5.61, 17.304], ["Mo", 2.228, 7.799, 17.674], ["Mo", 2.228, 0.927, 18.098], ["Mo", 0.0, 3.134, 18.475], ["Mo", 2.228, 5.335, 18.856], ["Mo", 0.0, 7.527, 19.212], ["Mo", 0.0, 0.662, 19.632], ["Mo", 2.228, 2.862, 20.031], ["Mo", 0.0, 5.057, 20.408], ["Mo", 2.228, 7.249, 20.792], ["Mo", 2.228, 0.391, 21.193], ["Mo", 0.0, 2.588, 21.572], ["Mo", 2.228, 4.782, 21.963], ["Mo", 0.0, 6.977, 22.344], ["Mo", 0.0, 0.119, 22.736], ["Mo", 2.228, 2.314, 23.126]], "upper_crystal": {"fills_the_heights_above_A": 23.318, "vectors_A": [[4.4559, 0.0, 0.0], [2.2279, 9.0499, 0.0], [2.2279, 2.1939, 0.3878]], "atoms_A": [["Mo", 2.228, 2.862, 20.021]]}}, "notes_on_the_results": {"doubts": ["In the transmission's longer slab r²SCAN leaves a force of 0.11 eV/Å on a relaxed atom."]}, "run_times": ["r²SCAN relaxation between two leads, in our DFT code (86 atoms): 13 s on one H200.", "r²SCAN transmission in our DFT code (128 atoms): 423 s on one H200.", "PBEsol transmission in our DFT code (128 atoms): 294 s on one H200.", "LAK transmission in our DFT code (128 atoms): 741 s on one H200."]}